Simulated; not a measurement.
{"formula": "RbCoSbCl6", "space_group": "P312", "property": "refractive index and optical absorption", "method": {"name": "r²SCAN+U+rVV10 by independent particles, moved to HSE06's gap, without excitons, local fields, phonons or spin–orbit coupling", "program": "dft", "known_error": "We have no test on magnets, and in our tests on 54 other crystals with direct gaps over 1.2 eV, it missed the refractive index measured below the gap by 3% on average."}, "notes": ["In a magnet one shift for all transitions is crude, and those within an ion's own shell, which colour many such crystals, are missing. If p, d or f levels of Sb form a band edge, spin–orbit coupling mixes them, which can brighten a weak or forbidden transition, though not one that parity forbids, and can shrink the spread between polarisations.", "The onsets share the error of HSE06's gap. In our tests on 44 magnetic insulators of 3d metals, HSE06 missed the measured gap, mostly an edge of absorption, by 0.7 eV on average, and was usually too wide.", "Coordinates of k are in the reciprocal axes of the conventional cell.", "The remaining notes are on the crystal's structure and ground state.", "In our tests on five chlorides and bromides, the gap in r²SCAN with a U was up to 1.5 eV too narrow.", "r²SCAN+U+rVV10 can choose the wrong magnetic order, or give one to a crystal that really has none."], "caution": "Some of these results are doubtful; see the notes after them.", "structure": {"cell": {"a": 6.633, "c": 7.169}, "sites": [["Rb", "1a", 0, 0, 0], ["Co", "1d", "1/3", "2/3", 0.5], ["Sb", "1f", "2/3", "1/3", 0.5], ["Cl", "6l", 0.0228, 0.3753, 0.7005]], "relaxed_in": "r²SCAN+U+rVV10 (U = 2.3 eV on Co)", "starting_structure": "a calculated one from the Alexandria database"}, "values": {"refractive_index_at_long_wavelengths": 1.85, "electronic_permittivity": 3.42, "refractive_index_at_589_nm": 1.91, "refractive_index_at_589_nm_by_polarisation": {"across c": 1.93, "along c": 1.86}, "birefringence_at_long_wavelengths": 0.058, "birefringence_at_589_nm": 0.069, "abbe_number": 19, "onset_of_direct_absorption_at_1_per_μm_eV": 3.47, "onset_above_band_gap_eV": 0.01, "onset_of_direct_absorption_at_10_per_μm_eV": 3.49, "direct_absorption_at_589_nm_per_μm": 0, "efficiency_of_an_ideal_solar_cell_0.5_μm_thick_by_direct_absorption_percent": 1.0}, "ground_state": {"method": "r²SCAN+U+rVV10", "program": "dft", "energy_above_hull_meV_per_atom": 55, "magnetic_order": "ferromagnetic", "kind_of_order_is_decided_in_this_method": false}, "notes_on_the_results": {"notes": ["Every transition is moved up by 0.91 eV, which makes the least direct gap 3.47 eV, as in HSE06. That is also its band gap.", "The transition across r²SCAN+U+rVV10's least direct gap, at a point near k = (0.32, 0.32, 0.17), is weak: its Kane energy 2|p|²/m is 0.21 eV, as a mean over polarisations (0.32 across c and 0.00 along c). The first transition at that point whose mean Kane energy is 1 eV or more lies 1.29 eV higher. But absorption is strong just above that gap, so the transition across the least direct gap doesn't describe the edge.", "Some polarisation reaches 1 per μm at 3.47 eV, but from 3.75 to 4.08 eV none does, and only at 4.24 eV do they all. By axis, it is first reached at 3.47 eV across c and 4.09 eV along c. In between, the strongest absorption falls back to 0.00 per μm, at 4.01 eV.", "Up to 10 eV, the mean ε₂, smoothed by 0.1 eV, has peaks of 6.0 at 5.2 eV, 1.8 at 5.7 eV and 5.7 at 7.2 eV.", "A weaker band lies below the main absorption, and the onset at 1 per μm may be either's.", "The remaining notes are on the crystal's structure and ground state.", "The magnetic order is undecided, since the lowest states are too close to rank with confidence."]}, "run_times": {"this_property": ["HSE06 single point with band energies (9 atoms, 48 k-points, bands at 5 k-points, spin-polarised): 77 s on 16 vCPUs (Intel Xeon).", "r²SCAN+U+rVV10 single point with independent-particle optics (9 atoms, 150 k-points, 75-point k-mesh for the optics, 97 bands, k·p interpolation between the k-points, spin-polarised): 2.5 min on 4 vCPUs (Intel Xeon).", "r²SCAN+U+rVV10 single point with independent-particle optics (9 atoms, 150 k-points, 1 k-point for the optics, 26 empty bands, spin-polarised): 2.8 min on 4 vCPUs (Intel Xeon).", "Together these used 42 vCPU-minutes."]}}